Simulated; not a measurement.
{"formula": "Ba2AuSe", "space_group": "Cmcm", "property": "Mössbauer parameters", "of": {"nucleus": "197Au"}, "method": {"name": "r²SCAN+rVV10", "program": "dft", "known_error": "Those of linear gold(I) were 11 to 38% too small, and those of square-planar gold(III) up to 1.9 mm/s off, most of all where the measured one is near zero."}, "notes": ["Spin–orbit coupling is left out, which can move the gradients at and beside Au. In our tests it moved some heavy elements' by next to nothing, and Bi's in Bi₂Se₃ by over half.", "The line was fitted to shifts from −1.47 to +2.45 mm/s, so one outside that range may be further off."], "structure": {"cell": {"a": 4.559, "b": 25.678, "c": 4.761}, "sites": [["Ba", "4c", 0, 0.0632, 0.25], ["Ba", "4c", 0, 0.3157, 0.25], ["Au", "4c", 0, 0.4629, 0.25], ["Se", "4c", 0, 0.1891, 0.25]], "relaxed_in": "r²SCAN+rVV10", "starting_structure": "a calculated one from the Alexandria database"}, "values": {"sites": {"Au": {"isomer_shift_mm_per_s": null, "quadrupole_splitting_mm_per_s": 1.42, "Vzz_1e21_V_per_m2": 13.4, "asymmetry": 0.07, "Vzz_axis": "along a"}}}, "ground_state": {"method": "r²SCAN+rVV10", "program": "dft", "energy_above_hull_meV_per_atom": 56, "magnetic_order": "none"}, "notes_on_the_results": {"notes": ["The parameters are for atoms at rest. Velocities are for the γ ray of 77.3 keV. The splitting has the sign of eQVzz, for the ground level's tabulated quadrupole moment Q of +547 mb (Stone, IAEA, INDC(NDS)-0833, 2021).", "At Au the isomer shift comes out as +6.83 mm/s.", "By Löwdin's projections in the DFT code, Au's d orbitals hold 9.72 electrons, and dxy + dx²−y² − (dxz + dyz)/2 − dz² is +0.01, with z along the axis of Vzz. These counts move charge from anions to cations, so they compare only between sites with like neighbours, and to about 0.03 electron. A positive imbalance makes Vzz more positive, but uneven p orbitals, which aren't counted, often outweigh it.", "The isomer shift is against a source in Pt, from the density at the nucleus by a straight line that is fitted to the measured shifts of 12 sites. It misses those by nearly a fifth of their range, so the shift isn't given as a value."]}, "run_times": {"this_property": ["r²SCAN+rVV10 single point with electric field gradients (8 atoms, 1,440 k-points): 2.0 min on 4 vCPUs (Intel Xeon).", "r²SCAN+rVV10 single point with electric field gradients on a coarser k-mesh as a check (8 atoms, 720 k-points): 38 s on 4 vCPUs (Intel Xeon).", "r²SCAN+rVV10 single point (8 atoms, 432 k-points): 15 s on 16 vCPUs (AMD EPYC).", "Together these used 15 vCPU-minutes."]}}